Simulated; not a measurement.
{"formula": "Li4MnSnW2O12", "space_group": "P1", "property": "refractive index and optical absorption", "method": {"name": "r²SCAN+U by independent particles, moved to HSE06's gap, without excitons, local fields, phonons or spin–orbit coupling", "program": "dft", "known_error": "We have no test on magnets, and in our tests on 54 other crystals with direct gaps over 1.2 eV, it missed the refractive index measured below the gap by 3% on average."}, "notes": ["In a magnet one shift for all transitions is crude, and those within an ion's own shell, which colour many such crystals, are missing. If p, d or f levels of W form a band edge, spin–orbit coupling mixes them, which can brighten a weak or forbidden transition, though not one that parity forbids, and can shrink the spread between polarisations.", "The onsets share the error of HSE06's gap. In our tests on 44 magnetic insulators of 3d metals, HSE06 missed the measured gap, mostly an edge of absorption, by 0.7 eV on average, and was usually too wide.", "Coordinates of k are in the reciprocal axes of the conventional cell.", "The remaining notes are on the crystal's structure and ground state.", "In our tests on oxides, the gap in r²SCAN with a U missed measured ones by 0.5 eV on average, and was about as often too wide as too narrow.", "r²SCAN+U can choose the wrong magnetic order, or give one to a crystal that really has none."], "caution": "The crystal's structure or ground state is in some doubt; see the notes after the results.", "structure": {"cell": {"a": 5.047, "b": 5.349, "c": 7.396, "alpha": 94.67, "beta": 90.07, "gamma": 90.02}, "sites": [["Li", "1a", 0, 0, 0], ["Li", "1a", 0.0018, 0.0133, 0.4663], ["Li", "1a", 0.4921, 0.5086, 0.4733], ["Li", "1a", 0.4925, 0.5325, 0.9883], ["Mn", "1a", 0.4923, 0.9485, 0.2596], ["Sn", "1a", 0.9969, 0.4416, 0.7677], ["W", "1a", 0.5035, 0.9429, 0.76], ["W", "1a", 0.9908, 0.4461, 0.2667], ["O", "1a", 0.1235, 0.4112, 0.0303], ["O", "1a", 0.1791, 0.0973, 0.7145], ["O", "1a", 0.1968, 0.7279, 0.3346], ["O", "1a", 0.2926, 0.2267, 0.3366], ["O", "1a", 0.337, 0.6169, 0.7157], ["O", "1a", 0.3725, 0.9148, 0.0264], ["O", "1a", 0.619, 0.9308, 0.5245], ["O", "1a", 0.6708, 0.2409, 0.8448], ["O", "1a", 0.6891, 0.6248, 0.2164], ["O", "1a", 0.7995, 0.1206, 0.2157], ["O", "1a", 0.8011, 0.7578, 0.8468], ["O", "1a", 0.8678, 0.4203, 0.5107]], "relaxed_in": "r²SCAN+U (U = 1.7 eV on Mn and 3 eV on W)", "starting_structure": "a calculated one from the Materials Project"}, "values": {"refractive_index_at_long_wavelengths": 2.26, "electronic_permittivity": 5.1, "refractive_index_at_589_nm": 2.38, "refractive_index_at_589_nm_by_polarisation": {"at 26° from c": 2.36, "at 19° from a": 2.37, "at 13° from b": 2.4}, "birefringence_at_long_wavelengths": 0.024, "birefringence_at_589_nm": 0.039, "abbe_number": 13, "onset_of_direct_absorption_at_1_per_μm_eV": 3.02, "onset_above_band_gap_eV": 0.22, "onset_of_direct_absorption_at_10_per_μm_eV": 3.42, "direct_absorption_at_589_nm_per_μm": 0, "efficiency_of_an_ideal_solar_cell_0.5_μm_thick_by_direct_absorption_percent": 5.5}, "ground_state": {"method": "r²SCAN+U", "program": "dft", "energy_above_hull_meV_per_atom": 59, "magnetic_order": "ferromagnetic", "kind_of_order_is_decided_in_this_method": false}, "notes_on_the_results": {"notes": ["Every transition is moved up by 1.06 eV, which makes the least direct gap 2.80 eV, as in HSE06. That is also its band gap. The calculated cell is nearly 2 copies of a smaller one, whose bands it folds together, so the least direct gap here may be an indirect gap of that smaller cell.", "The transition across r²SCAN+U's least direct gap, at the zone-boundary point k = (0, 0, 0.5) in this cell's folded zone, is weak: its Kane energy 2|p|²/m is 0.18 eV, as a mean over polarisations. The first transition at that point whose mean Kane energy is 1 eV or more lies 1.81 eV higher.", "Some polarisation reaches 1 per μm at 2.80 eV, and at 3.12 eV all of them do, a spread of 0.32 eV. The first polarisation lies at 40° from a and the last at 15° from c, 82° apart.", "Up to 10 eV, the mean ε₂, smoothed by 0.1 eV, has a peak of 7.9 at 5.8 eV.", "Sunlight (AM1.5G) offers 3.1 mA/cm² above the band gap of 2.80 eV, of which a film 500 nm thick on a mirror, with no reflection at its front, absorbs 2.4. With only the radiative loss of a perfect absorber with that gap, a film's efficiency would be 5.5%.", "The remaining notes are on the crystal's structure and ground state.", "The magnetic order is undecided, since the lowest states are too close to rank with confidence.", "The gap depends on the order: in r²SCAN+U and on the same k-points, another state, with opposed spins and no net moment, has a gap that is 0.17 eV wider."]}, "run_times": {"this_property": ["HSE06 single point (20 atoms, 32 k-points, spin-polarised): 53 s on 16 vCPUs (Intel Xeon).", "r²SCAN+U single point with independent-particle optics (20 atoms, 192 k-points, 136 bands, k·p interpolation between the k-points, spin-polarised): 2.7 min on 16 vCPUs (Intel Xeon).", "r²SCAN+U single point with independent-particle optics (20 atoms, 192 k-points, 1 k-point for the optics, 42 empty bands, spin-polarised): 1.9 min on 16 vCPUs (Intel Xeon).", "Together these used 87 vCPU-minutes."]}}